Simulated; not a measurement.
{"formula": "Ba2CaWO6", "space_group": "I4/m", "property": "point defect", "of": {"defect": "V on W's site"}, "method": {"name": "r²SCAN supercell at one k-point, searched from several starting structures in PBEsol, relaxed in VASP, given its energies by single points in our DFT code, corrected for its size, and set against HSE06's band edges", "program": "VASP 6.6.1 for the supercells' structures, with our DFT code for their energies, our DFT code for the band edges and the permittivity, and pydefect 0.10.1 for the correction", "known_error": "Twenty-nine levels of Ti to Cu, nearly all in tetrahedral semiconductors, were 0.2 eV from measured ones on average, but both in gaps of over 3.5 eV were 0.8 too high; formation energies were 0.5 eV off for Schottky and Frenkel pairs, nearly all in halides, and a like calculation of neutral oxygen vacancies was 0.8 eV off. All those tests but the oxygen vacancies' had VASP's energies for the supercells, and not our DFT code's. The cells weren't relaxed again in our DFT code, which would usually change the energies only slightly. A capture's relaxation and emission peak are more sensitive to that."}, "notes": ["Charges from +3 to −2 were calculated, in a supercell of 60 atoms whose images lie 10.3 Å apart. There, at one mean-value k-point, away from Γ, VASP relaxed 25 defect structures with PBEsol, and then, with r²SCAN, the best at each charge that the defect held. A relaxation stops, often at its first step in the second functional, once it is predicted to gain under 4 meV more in the first or 8 meV in the second, and that gain is counted. One that runs out of steps may have up to 50 meV left. The size correction (after Kumagai and Oba) uses a static permittivity of 24 to 27 by axis.", "Where V has a partly filled d or f shell, its levels are less sure, since r²SCAN misplaces such a shell.", "This V has no valence electron left to give once the defect's charge is −1, so at +1 the further holes are on the host's atoms. Only the nearest neighbours are listed, so longer bonds may be left out. In such a compound of W, HSE06's gap may be too wide as well as too narrow, and the levels' depths err with it. The edges' error also passes into the formation energies of charged states, and of those with a shallow or localised carrier.", "The remaining notes are on the crystal's structure and ground state.", "In a wide-gap oxide of Ti, V, Nb, Ta, Mo or W, the gap in r²SCAN is typically 0 to 15% below the measured edge of absorption, by our tests."], "structure": {"cell": {"a": 5.928, "c": 8.44}, "sites": [["Ba", "4d", 0, 0.5, 0.25], ["Ca", "2a", 0, 0, 0], ["W", "2b", 0, 0, 0.5], ["O", "4e", 0, 0, 0.2716], ["O", "8h", 0.2442, 0.2998, 0]], "relaxed_in": "r²SCAN", "starting_structure": "a measured one from the Crystallography Open Database"}, "values": {"host_band_gap_eV": 4.33, "stable_charges": [1, -1, -2], "further_charges_may_be_stable": true, "transition_levels": [{"charges": "+1/-1", "above_valence_band_eV": 1.47, "below_conduction_band_eV": 2.86}, {"charges": "-1/-2", "above_valence_band_eV": 3.72, "below_conduction_band_eV": 0.61}], "formation_energy_with_fermi_level_at_valence_band_top_eV": {"+1": null, "0": 1.82, "-1": 3.14, "-2": 6.86}, "formation_energy_with_fermi_level_in_mid_gap_eV": 0.98, "growth_for_these_energies": {"favours_the_defect": "most", "chemical_potentials_from_elements_at_0_K_eV": {"V": -9.42, "W": -9.96}, "in_equilibrium_with": ["O₂ gas at 1000 K and 1 bar", "solid CaO from the Materials Project", "solid BaO from the Materials Project", "solid Ba₃V₂O₈ from the Materials Project"]}, "unpaired_electrons": {"+1": null, "-1": 0, "-2": 1}, "capture_of_a_carrier": {"charge_before": 0, "captures": "electron", "zero_phonon_line_eV": 3.0, "relaxation_energy_eV": 1.42, "mean_phonon_energy_meV": 53, "huang_rhys_factor": 26.8, "classical_barrier_to_nonradiative_capture_eV": 0.44, "emission_peak_if_radiative_eV": 1.58, "emission_width_at_300_K_eV": 0.74}}, "ground_state": {"method": "r²SCAN", "program": "our DFT code", "energy_above_hull_meV_per_atom": 0, "magnetic_order": "none"}, "notes_on_the_results": {"notes": ["Aligned by the mean electrostatic potential, HSE06's valence-band top lies 0.72 eV below r²SCAN's, and its conduction-band bottom 0.35 eV above r²SCAN's, whose gap is 3.25 eV with the supercell's settings. These values leave out spin–orbit coupling, which narrows the ground state's gap by 0.02 eV. Unless it is said below, a deep level stays put while those edges move, so its depth changes by that edge's shift.", "The formation energies and levels are from single points in our DFT code with r²SCAN, at the same k-point, on the structures that VASP relaxed: the perfect cell's and the defect's at charges of +2, +1, 0, −1 and −2. The elements' energies are our DFT code's too, as the chemical potentials are. The structures, the spins, the orbitals that decide which states count and the relaxation that follows a capture are VASP's. So are r²SCAN's own gap and band edges above, and the energy by which the perfect crystal traps a carrier, which therefore compares only roughly with the energies here. Any other structure's energy is VASP's, plus the two codes' difference at the nearest of those charges.", "The level (+1/−1) takes more than one electron at once (negative U), and there the charge 0 lies 0.15 eV higher.", "At a charge of −1, it has 6 O at 1.89 to 1.92 Å, where W had 6 O at 1.93 Å. At a charge of −2, with one unpaired electron and 89% of the atoms' spin on one V, it has 6 O at 1.91 to 1.99 Å, where W had 6 O at 1.93 Å. At a charge of +1, it has 6 O at 1.75 to 2.11 Å, where W had 6 O at 1.93 Å, and 2 O atoms have moved 0.6 to 0.8 Å off their sites, and two O have formed a bond of 1.50 Å. At a charge of +2, with one unpaired electron and 56% of the atoms' spin on three O, it has 6 O at 1.73 to 2.10 Å, where W had 6 O at 1.93 Å, and lies 0.3 Å off the site, and one O atom has moved 0.8 Å off its site, and two O have formed a bond of 1.44 Å.", "At a charge of 0 the defect can capture an electron from the conduction-band bottom, which frees 3.00 eV. The atoms then move, by 3.7 amu^½ Å in mass-weighted distance, and give 1.42 eV to phonons, so the emission peaks at 1.58 eV. Of that relaxation, 0.40 eV is the correction for the cell's size, mostly for the ions' polarisation beyond it. The motion and its forces are only those within the cell. By the forces that set off that motion, the phonons' mean energy is 53 meV, and so the Huang–Rhys factor is 27. That makes the band 0.65 eV wide at half its height in the cold, and 0.74 eV at 300 K. The two states' parabolas cross 0.44 eV up, which is the classical barrier to capture without light. Any error in HSE06's gap passes into these energies. This capture is at the level (0/−1), 1.32 eV above the valence-band top and 3.00 eV below the conduction-band bottom. That isn't among the levels above, since the state at a charge of 0 misses being stable by 0.15 eV where it comes nearest. In that state, with one unpaired electron and 88% of the atoms' spin on two O, it has 6 O at 1.79 to 2.02 Å, where W had 6 O at 1.93 Å. Stiff modes rule the phonons' mean energy, so the Huang–Rhys factor is a lower bound. This isn't the light of a transition within V's own d or f shells, which wasn't calculated. The electron is taken from its band's edge, though by this method it first traps itself in this crystal, by 0.20 eV, which would lower the zero-phonon line by as much. In our tests in GaN, this method's emission peaks were 0.15 to 0.9 eV too low.", "At a charge of +2 the last hole lies on the host, is repelled by the defect, and is bound by less than the valence-band top moves from r²SCAN to HSE06, so that charge isn't counted. Whether a charge more positive than +1 is stable isn't known, since that turns on an energy that this method can't give.", "O₂ is taken as no richer than at 1000 K and 1 bar, and all else is at 0 K. With the Fermi level less than 1.18 eV below the conduction-band bottom its energy is below zero, so it would form until it had pushed the Fermi level back.", "With two or more holes, this defect may have a lower structure than the search found, since two O atoms can then bond, and not every pair was tried. So the values that this is likeliest to change aren't given, and the others are for the structures that were found."]}, "run_times": {"this_property": ["Our DFT code, HSE06 single point with band energies (10 atoms, 4×4×4 k-mesh, bands at 1 k-point): 28 s on 16 vCPUs (AMD EPYC).", "Our DFT code, r²SCAN single point with band energies (10 atoms, 5×5×5 k-mesh, bands at 4 k-points): 5 s on 4 vCPUs (AMD EPYC).", "Our DFT code, r²SCAN DFPT Γ-point phonons, permittivity and Born charges with their ground state (10 atoms, 4×4×4 k-mesh, further k-points of its own for the field's response): 15 s on 16 vCPUs (AMD EPYC).", "pydefect, finite-size charge corrections, 29 runs: 2 to 4 s each on 4 vCPUs (AMD EPYC), summing to 69 s.", "Our DFT code, r²SCAN single point, 6 runs (60 atoms, 1 k-point): from 14 s (charged cell) to 48 s (spin-polarised, charged cell) on 4 vCPUs (Intel Xeon), summing to 2.7 min.", "Its runs, timed or not, include those on the perfect crystal, and any on an element, but not those behind its hull of competing phases."]}}